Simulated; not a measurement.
{"formula": "Sc3Ni2Zn", "space_group": "P4/mmm", "property": "orbital make-up of the electronic states", "method": {"name": "r²SCAN, with Löwdin's projections of the states", "program": "our DFT code", "known_error": "In our tests on 61 crystals, our DFT code and VASP agreed within 0.05 eV on a centre and 1 point on a share nine times in ten, but another choice of orbitals often changes a share by 10 to 60% of itself, and typically moves a centre by 0.1 eV, or by 0.3 for an early metal's d and 0.7 for a metal's p."}, "notes": ["Our DFT code projects the states on free atoms' orbitals, made orthogonal by Löwdin's method, and our own script averages over energy, so counts and shares are approximate.", "A shell's centre is the mean energy of the middle 80% of its filled states, over all its element's atoms, and its marks are the means around their 10% and 90% points. Its count includes its share of the bonds, so a formally empty shell has one too.", "In our tests against measurement (in arXiv:1505.05245 and arXiv:2007.11150), r²SCAN put the d states of Zn and Cd 1.6 to 3.2 eV too high.", "Energies are from the Fermi level, and states are counted down to −12 eV, or −17 for Sc 3d and Zn 3d. A shell may have gaps between its marks, so its centre is a mean and needn't be a level. Weight in a distant band can pull a mark far out, and the centre too.", "Densities of states are of both spins, and are converged to about 5%, except beside narrow peaks and in dips. Those at the Fermi level are averaged over about 0.1 eV, so beside a steep edge they take in its tail.", "The rest of the states lies in shells that aren't named, such as most elements' outer s, or in no orbital, as between the atoms. Most metals' empty p shells aren't projected on, so their neighbours' counts and shares take in part of that weight.", "The d shell of Sc is wide enough to take in part of the neighbours' states, so its weight in the filled states and at the Fermi level can be too high."], "structure": {"cell": {"a": 3.2, "c": 9.682}, "sites": [["Sc", "1a", 0, 0, 0], ["Sc", "2g", 0, 0, 0.3174], ["Ni", "2h", 0.5, 0.5, 0.161], ["Zn", "1d", 0.5, 0.5, 0.5]], "relaxed_in": "r²SCAN", "starting_structure": "a calculated one from the Alexandria database"}, "values": {"filled_shells": {"Sc 3d": {"electrons_per_atom": 2.0, "centre_eV": -1.99, "lower_mark_eV": -3.9, "upper_mark_eV": -0.4}, "Ni 3d": {"electrons_per_atom": 8.9, "centre_eV": -2.14, "lower_mark_eV": -2.8, "upper_mark_eV": -1.3}, "Zn 3d": {"electrons_per_atom": 9.9, "centre_eV": -7.25, "lower_mark_eV": -7.4, "upper_mark_eV": -7.1}}, "states_at_the_fermi_level_per_eV_per_atom": 0.61, "mean_states_per_eV_per_atom_in_ranges_from_the_fermi_level": {"−1.5 to 0 eV": 0.64, "−0.3 to 0 eV": 0.63, "0 to 0.3 eV": 0.63, "0 to 1.5 eV": 0.87}, "shares_at_the_fermi_level_percent": {"Sc 3d": 49, "Ni 3d": 23, "the rest": 27}, "states_at_the_fermi_level_per_eV_per_atom_of_its_element": {"Sc 3d": 0.59, "Ni 3d": 0.43, "Zn 3d": 0.012}}, "ground_state": {"method": "r²SCAN", "program": "our DFT code", "energy_above_hull_meV_per_atom": 0, "magnetic_order": "none"}, "notes_on_the_results": {"notes": ["Within 1.5 eV of the Fermi level the density of states, per eV and atom and averaged over about 0.1 eV, is highest (1.45) at +1.05 eV. It stays above half of that from +0.48 to +1.28 eV. Within 1.5 eV of the Fermi level it is lowest (0.52) at −1.30 eV."]}, "run_times": {"this_property": ["Our DFT code, r²SCAN single point with density of states (6 atoms, 484 k-points, 3,087-point k-mesh for the density of states): 28 s on 4 vCPUs (AMD EPYC)."]}}